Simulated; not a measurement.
{"material": "amorphous SiO₂/largely crystalline HfO₂ with an oxide layer of 75% Th and 25% Ge", "family": "dipole layers between amorphous silica and largely crystalline hafnia", "design": {"dopant": "Ge", "codopant": "Th", "share": 75}, "added_cations_1e14_per_cm2": {"Ge": 1.81, "Th": 5.44}, "method": "Learned potentials made this structure. NEP89 quenched the two films, and PET-MAD relaxed them, and then, with every mass set to 25 u, melted the middle of the stack at 5000 K, held it at 3200 K for 4.5 ps, cooled it to 1400 K in 9 ps and then to 100 K, and relaxed it. r²SCAN at 500 eV (PAW, Γ point, dipole correction) then relaxed it for up to 12 steps, towards 0.12 eV/Å. Atoms tagged 0 stayed where the potentials put them, and those tagged 2 moved as one body. The undoped stacks' and crystalline oxides' values were calculated beforehand in the DFT code, with the same PAW files. A threshold shift is the vacuum step of a blank, which is the same stack with a layer of HfO₂, less this stack's.", "check_against_measurements": "This method missed its check: for six elements, differences between mean shifts were 0.32 V off, where 0.25 was allowed and predicting no change gives 0.44. That supports a large change's direction, and not its size. The other quantities are unchecked. No measured shift was compared for Ge. No measured shift was compared for Th.", "limits": "There is no silicon channel, gate metal or fixed charge, and the layer was put at the interface by hand. The potentials have no explicit long-range electrostatics. PET-MAD's energies favour large dipoles more than r²SCAN's do, so it probably exaggerates differences between layers. The slab's free faces can set its gap. The melt's height is fixed by an assumed volume for each oxide, which the added thickness mostly repeats.", "note": "This is one small glass. Its step scatters from glass to glass by 0.6 to 1.2 V, depending on the layer, so only the mean of many is a prediction. A state's shares are as the DFT code divides it among the atoms, and another division would give other shares.", "zero_of_the_shifts": "The blank only adds HfO₂ to HfO₂, which should shift nothing, yet its vacuum step lies 0.26 ± 0.05 V from that of the stack with no layer, for an unknown cause. So the zero of these shifts is unsure by about that much, and those from the blank were mostly more negative than the measured ones.", "threshold_shift_of_all_cells_V": {"mean": -0.305, "standard_error": 0.062, "cells": 126, "mean_from_the_stack_with_no_layer": -0.036}, "r2SCAN": {"vacuum_step_hafnia_less_silica_eV": -0.649, "slab_gap_eV": 4.046, "highest_filled_state_shares": {"O": 0.95, "Si": 0.0, "Hf": 0.05, "Th": 0.0, "Ge": 0.0}, "lowest_empty_state_shares": {"O": 0.58, "Si": 0.02, "Hf": 0.07, "Th": 0.16, "Ge": 0.16}, "threshold_shift_V": -0.944, "largest_force_left_eV_per_angstrom": 0.098, "dopants": {"Ge": {"effective_coordination_number": 3.93, "oxygen_bond_angstrom": 1.757, "share_of_its_oxygens_on_Si": 0.29, "share_of_its_oxygens_on_Hf": 0.29}, "Th": {"effective_coordination_number": 6.04, "oxygen_bond_angstrom": 2.367, "share_of_its_oxygens_on_Si": 0.3, "share_of_its_oxygens_on_Hf": 0.48}}, "Si_O_Si_bridges": 45, "oxygens_on_one_Si": 7, "O_O_bonds": 0}, "structure_from_the_learned_potentials": {"cell_angstrom": [10.5, 10.5, 30.0], "elements": "O O O Si O O Si O O Si Si Si O O Si Si O Si O Si O Si Si Si O O Si O Si O O O Si Si O O Si O O Si O O Si O O O O O O O O O O Si O Si Si O O Si O O O O O O O O Si O O O O O O O Hf Hf Hf Hf Hf Hf O Hf O Hf O O O O Hf O Hf O O O Hf O O Hf O O O O O O Hf Hf O O O O Hf Hf O O O O O O O O O O Hf O O O O O Hf Hf Hf Hf O Hf O Hf O O O O O Hf Th O Th O O O Th Th Ge O O Th O O O O O Ge O Th O O O O", "tags": "100100001000001110111101111100100010100001000010111100110001100001110101211222212111111212221122221122111111212121212111212221212211222212121221111111111111111111111111", "positions_angstrom": [[8.03, 1.225, 11.077], [1.394, 6.51, 7.639], [8.62, 4.161, 5.381], [0.522, 6.669, 11.2], [8.257, 10.079, 8.921], [5.277, 7.773, 5.853], [3.845, 8.242, 6.421], [9.301, 0.424, 6.82], [5.37, 8.271, 10.337], [4.896, 7.31, 9.132], [1.675, 0.043, 9.007], [8.517, 4.153, 8.509], [9.757, 8.275, 7.553], [2.667, 0.768, 7.97], [8.447, 10.257, 10.522], [7.127, 2.547, 11.244], [7.272, 9.595, 14.567], [6.628, 7.547, 6.707], [4.197, 6.069, 9.98], [3.232, 1.392, 14.293], [4.154, 1.908, 10.16], [5.765, 9.117, 14.208], [4.367, 3.67, 6.424], [6.482, 8.017, 11.486], [9.962, 9.912, 10.86], [8.406, 6.677, 14.948], [8.283, 5.368, 11.353], [0.915, 8.05, 11.999], [2.022, 5.938, 6.256], [6.277, 7.185, 8.274], [7.602, 9.141, 11.318], [3.202, 4.806, 6.29], [3.911, 0.792, 6.959], [8.727, 9.536, 7.471], [6.493, 2.816, 9.752], [3.847, 7.892, 8.025], [0.842, 9.706, 11.654], [3.892, 2.138, 6.001], [4.679, 3.568, 8.013], [0.535, 7.675, 8.359], [0.061, 2.708, 6.55], [7.856, 3.874, 11.895], [7.195, 4.681, 6.052], [7.486, 8.92, 6.639], [1.434, 8.998, 8.603], [0.747, 5.16, 5.539], [9.741, 5.91, 11.939], [3.81, 9.864, 6.178], [10.493, 7.072, 9.744], [4.427, 2.274, 15.049], [2.462, 0.254, 15.172], [8.677, 1.473, 13.908], [7.202, 4.192, 7.59], [10.064, 4.243, 6.201], [7.153, 6.522, 11.555], [3.43, 5.542, 11.363], [5.148, 2.332, 8.942], [7.341, 6.294, 5.99], [0.371, 0.977, 8.806], [4.261, 2.43, 11.693], [1.958, 10.347, 10.615], [2.702, 7.331, 5.667], [9.688, 4.899, 7.652], [8.979, 2.593, 8.626], [5.714, 4.137, 5.574], [1.811, 5.7, 11.117], [3.781, 3.969, 11.623], [8.406, 5.08, 9.788], [9.943, 1.676, 7.674], [3.767, 6.244, 12.77], [5.21, 1.019, 7.955], [3.438, 1.476, 12.687], [9.934, 1.044, 24.619], [8.342, 4.56, 18.331], [2.675, 2.32, 20.389], [1.185, 3.437, 22.603], [2.938, 4.854, 23.084], [1.185, 2.192, 24.19], [8.191, 7.436, 24.194], [7.497, 5.256, 15.986], [6.437, 4.855, 23.083], [1.116, 3.696, 20.405], [5.162, 6.861, 19.719], [8.416, 8.631, 20.485], [0.287, 2.809, 16.446], [3.242, 5.969, 18.978], [9.93, 6.677, 17.13], [8.196, 8.686, 22.611], [2.349, 7.911, 15.19], [1.187, 5.965, 22.803], [9.938, 10.1, 23.097], [1.188, 8.686, 22.61], [3.106, 0.72, 19.351], [4.697, 4.462, 18.795], [9.941, 8.732, 24.573], [2.936, 8.734, 24.567], [8.186, 2.189, 24.189], [2.935, 3.487, 24.559], [2.727, 7.543, 20.16], [6.604, 5.505, 19.188], [9.936, 3.485, 24.564], [4.686, 0.716, 22.8], [9.946, 9.888, 20.985], [4.488, 9.647, 18.845], [8.009, 6.717, 19.942], [1.682, 9.93, 18.727], [4.579, 8.541, 20.528], [9.845, 5.885, 19.029], [4.688, 5.969, 22.796], [3.027, 4.752, 20.896], [6.434, 3.486, 24.555], [10.08, 4.896, 20.885], [2.934, 10.102, 23.093], [6.469, 0.403, 18.843], [2.941, 6.292, 24.612], [3.136, 4.011, 16.646], [8.188, 0.712, 22.804], [3.523, 6.968, 17.301], [0.068, 2.651, 19.139], [7.844, 1.713, 19.091], [2.936, 1.046, 24.615], [5.041, 1.529, 19.836], [1.184, 0.714, 22.806], [4.684, 3.442, 22.6], [6.436, 10.103, 23.092], [6.451, 9.593, 20.778], [6.438, 6.292, 24.611], [10.263, 7.698, 19.779], [8.192, 3.437, 22.602], [8.189, 5.965, 22.8], [9.054, 2.584, 17.818], [4.6, 3.365, 20.542], [4.685, 2.192, 24.184], [4.689, 7.438, 24.19], [9.937, 6.29, 24.616], [9.938, 4.852, 23.088], [7.955, 9.378, 18.703], [1.188, 7.437, 24.195], [8.166, 3.389, 15.981], [6.439, 8.734, 24.564], [2.998, 9.954, 21.015], [4.687, 8.691, 22.608], [6.434, 1.046, 24.613], [1.186, 8.926, 20.389], [3.634, 9.33, 16.54], [8.718, 0.874, 16.6], [3.886, 6.103, 14.996], [5.695, 8.284, 12.857], [1.326, 5.182, 18.889], [5.832, 2.291, 12.219], [7.918, 8.628, 16.567], [10.457, 0.81, 14.897], [4.313, 2.671, 16.807], [4.822, 10.4, 14.423], [6.844, 6.561, 17.36], [6.942, 1.515, 15.171], [6.143, 10.269, 16.927], [3.369, 1.339, 17.454], [1.943, 2.528, 14.399], [5.761, 4.956, 15.165], [9.979, 9.122, 15.603], [1.608, 3.626, 15.733], [0.817, 10.417, 13.061], [0.21, 7.136, 15.046], [5.947, 2.5, 17.26], [5.253, 8.052, 15.368], [6.284, 4.481, 20.902], [1.489, 5.221, 15.056]]}, "structure_after_r2SCAN": {"cell_angstrom": [10.5, 10.5, 30.0], "elements": "O O O Si O O Si O O Si Si Si O O Si Si O Si O Si O Si Si Si O O Si O Si O O O Si Si O O Si O O Si O O Si O O O O O O O O O O Si O Si Si O O Si O O O O O O O O Si O O O O O O O Hf Hf Hf Hf Hf Hf O Hf O Hf O O O O Hf O Hf O O O Hf O O Hf O O O O O O Hf Hf O O O O Hf Hf O O O O O O O O O O Hf O O O O O Hf Hf Hf Hf O Hf O Hf O O O O O Hf Th O Th O O O Th Th Ge O O Th O O O O O Ge O Th O O O O", "tags": "100100001000001110111101111100100010100001000010111100110001100001110101211222212111111212221122221122111111212121212111212221212211222212121221111111111111111111111111", "positions_angstrom": [[7.999, 1.222, 11.08], [1.394, 6.51, 7.639], [8.62, 4.161, 5.381], [0.501, 6.663, 11.211], [8.257, 10.079, 8.921], [5.277, 7.773, 5.853], [3.845, 8.242, 6.421], [9.301, 0.424, 6.82], [5.343, 8.257, 10.369], [4.896, 7.31, 9.132], [1.675, 0.043, 9.007], [8.517, 4.153, 8.509], [9.757, 8.275, 7.553], [2.667, 0.768, 7.97], [8.446, 10.261, 10.524], [7.114, 2.557, 11.218], [7.24, 10.351, 14.31], [6.628, 7.547, 6.707], [4.169, 6.072, 9.915], [3.456, 1.637, 14.247], [4.126, 1.952, 10.133], [5.799, 9.662, 14.103], [4.367, 3.67, 6.424], [6.446, 8.073, 11.542], [9.964, 9.977, 10.899], [8.571, 7.428, 14.875], [8.224, 5.411, 11.339], [0.867, 8.057, 12.012], [2.022, 5.938, 6.256], [6.277, 7.185, 8.274], [7.628, 9.112, 11.282], [3.202, 4.806, 6.29], [3.911, 0.792, 6.959], [8.727, 9.536, 7.471], [6.503, 2.807, 9.721], [3.847, 7.892, 8.025], [0.838, 9.73, 11.693], [3.892, 2.138, 6.001], [4.679, 3.568, 8.013], [0.535, 7.675, 8.359], [0.061, 2.708, 6.55], [7.793, 3.912, 11.868], [7.195, 4.681, 6.052], [7.486, 8.92, 6.639], [1.434, 8.998, 8.603], [0.747, 5.16, 5.539], [9.695, 5.915, 11.896], [3.81, 9.864, 6.178], [10.504, 7.072, 9.744], [4.661, 2.631, 14.884], [2.513, 0.764, 15.282], [8.994, 2.063, 13.751], [7.202, 4.192, 7.59], [10.064, 4.243, 6.201], [7.091, 6.557, 11.629], [3.454, 5.626, 11.344], [5.148, 2.332, 8.942], [7.341, 6.294, 5.99], [0.371, 0.977, 8.806], [4.241, 2.523, 11.643], [1.946, 10.35, 10.628], [2.702, 7.331, 5.667], [9.688, 4.899, 7.652], [8.979, 2.593, 8.626], [5.714, 4.137, 5.574], [1.818, 5.736, 11.168], [3.842, 4.071, 11.582], [8.342, 5.108, 9.769], [9.943, 1.676, 7.674], [3.907, 6.424, 12.656], [5.21, 1.019, 7.955], [3.355, 1.635, 12.616], [10.178, 1.865, 24.542], [8.496, 5.31, 18.211], [2.906, 3.14, 20.263], [1.429, 4.258, 22.527], [3.182, 5.675, 23.008], [1.429, 3.012, 24.114], [8.435, 8.257, 24.118], [7.8, 6.005, 16.013], [6.681, 5.676, 23.007], [1.358, 4.525, 20.33], [5.421, 7.688, 19.699], [8.633, 9.456, 20.362], [0.558, 3.377, 16.298], [3.504, 6.767, 19.022], [10.201, 7.076, 16.953], [8.44, 9.506, 22.535], [2.591, 8.405, 15.112], [1.431, 6.786, 22.727], [10.182, 10.921, 23.02], [1.433, 9.507, 22.534], [3.356, 1.526, 19.259], [4.95, 5.27, 18.744], [10.185, 9.553, 24.497], [3.18, 9.555, 24.49], [8.43, 3.01, 24.112], [3.179, 4.308, 24.483], [2.986, 8.355, 20.159], [6.841, 6.324, 19.149], [10.18, 4.306, 24.488], [4.93, 1.537, 22.724], [10.188, 10.663, 20.891], [4.75, 10.44, 18.766], [8.28, 7.512, 19.889], [1.982, 10.648, 18.614], [4.848, 9.385, 20.474], [10.082, 6.653, 18.929], [4.932, 6.79, 22.719], [3.288, 5.55, 20.848], [6.678, 4.306, 24.478], [10.321, 5.713, 20.822], [3.179, 10.923, 23.017], [6.672, 1.242, 18.632], [3.185, 7.112, 24.536], [3.417, 4.627, 16.305], [8.433, 1.533, 22.728], [3.753, 7.654, 17.278], [0.278, 3.585, 19.004], [8.118, 2.466, 18.914], [3.18, 1.867, 24.539], [5.279, 2.334, 19.72], [1.428, 1.535, 22.73], [4.928, 4.263, 22.524], [6.68, 10.924, 23.016], [6.7, 10.409, 20.737], [6.682, 7.113, 24.535], [10.509, 8.522, 19.537], [8.436, 4.258, 22.526], [8.433, 6.786, 22.724], [9.316, 3.365, 17.665], [4.85, 4.158, 20.464], [4.929, 3.013, 24.108], [4.934, 8.259, 24.114], [10.181, 7.111, 24.54], [10.182, 5.673, 23.012], [8.075, 10.144, 18.577], [1.432, 8.258, 24.119], [8.465, 4.132, 15.833], [6.683, 9.555, 24.488], [3.23, 10.789, 20.933], [4.932, 9.512, 22.532], [6.678, 1.866, 24.537], [1.421, 9.699, 20.289], [3.776, 9.858, 16.591], [8.918, 1.592, 16.408], [4.126, 6.686, 14.887], [5.718, 8.566, 12.906], [1.604, 6.016, 18.878], [5.81, 2.326, 12.179], [7.96, 9.387, 16.414], [10.697, 1.312, 14.831], [4.548, 3.272, 16.568], [4.605, 10.734, 14.247], [7.09, 7.37, 17.324], [7.267, 2.309, 14.986], [6.314, 11.036, 16.741], [3.576, 2.071, 17.357], [2.191, 2.949, 14.272], [6.051, 5.605, 15.203], [10.114, 9.705, 15.686], [1.835, 4.183, 15.47], [0.829, 10.319, 13.164], [0.408, 7.787, 14.896], [6.176, 3.176, 17.092], [5.501, 8.686, 15.406], [6.529, 5.28, 20.842], [1.659, 5.778, 14.795]]}, "run_times": ["melt and quench of 2 cells with the learned potential PET-MAD, 64 runs (168 atoms): 3,576 to 6,918 s each on 4 vCPUs (AMD EPYC, Intel Xeon).", "r²SCAN relaxation, 127 runs (168 atoms): 183 to 1,219 s each on 16 vCPUs (AMD EPYC, Intel Xeon).", "HSE06 single point, 4 runs (168 atoms): 518 to 1,259 s each on 16 vCPUs (AMD EPYC, Intel Xeon)."]}